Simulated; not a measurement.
{"formula": "Ba2YInSe5", "space_group": "Cmc2_1", "property": "band gap", "method": {"name": "HSE06, without phonons or spin–orbit coupling, but for the values that name the coupling", "program": "dft", "known_error": "In our tests on 150 semiconductors to which it gave 1 to 4 eV, HSE06 missed the measured gap by 0.3 eV on average, and was up to about 1 eV too narrow in ionic ones."}, "notes": ["In our tests on 16 gaps under 4 eV, HSE06 with the coupling was 0.2 eV narrower than measured on average, and it can be 1 eV narrower in an ionic crystal."], "values": {"band_gap_eV": 2.04, "gap_type": "direct", "valence_top_at": "Γ", "conduction_bottom_at": "Γ", "least_direct_gap_eV": 2.04, "band_gap_with_spin_orbit_eV": 1.95}, "measured": ["Measured: band gap 2.31 eV (powder, diffuse reflectance)."], "structure": {"cell": {"a": 4.27, "b": 18.793, "c": 13.337}, "sites": [["Ba", "4a", 0, 0.1171, 0], ["Ba", "4a", 0, 0.1327, 0.3675], ["Y", "4a", 0, 0.2105, 0.6635], ["In", "4a", 0, 0.4484, 0.2448], ["Se", "4a", 0, 0.0497, 0.6314], ["Se", "4a", 0, 0.291, 0.0235], ["Se", "4a", 0, 0.3129, 0.3121], ["Se", "4a", 0, 0.3568, 0.681], ["Se", "4a", 0, 0.4947, 0.9162]], "relaxed_in": "r²SCAN+rVV10", "starting_structure": "a measured one from the Crystallography Open Database"}, "ground_state": {"method": "r²SCAN+rVV10", "program": "dft", "energy_above_hull_meV_per_atom": 0, "band_gap_eV": 1.58, "magnetic_order": "none"}, "notes_on_the_results": {"notes": ["The gap with spin–orbit coupling is HSE06's, less the 0.09 eV that the coupling takes from the gap in r²SCAN on this structure."]}, "run_times": {"this_property": ["HSE06 single point (18 atoms, 20 k-points): 70 s on 32 vCPUs (AMD EPYC).", "r²SCAN single point, 2 runs (18 atoms): 15 s (20 k-points) and 75 s (80 k-points) on 4 vCPUs.", "r²SCAN single point with band energies (18 atoms, 20 k-points, bands at 54 k-points): 83 s on 16 vCPUs (AMD EPYC).", "r²SCAN single point with band energies (18 atoms, 20 k-points, bands at 5 k-points): 31 s on 4 vCPUs (AMD EPYC).", "r²SCAN+SOC single point with band energies (18 atoms, 20 k-points, with a search for the band edges): 13 min on 16 vCPUs (AMD EPYC).", "Together these used 4.6 vCPU-hours.", "Of these, the runs added for a study of the band edges with spin–orbit coupling used 4.0 vCPU-hours."]}}